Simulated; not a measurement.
{"formula": "Mg3In2Ga", "space_group": "Cmmm", "property": "electric field gradients and quadrupole couplings", "method": {"name": "r²SCAN", "program": "dft", "known_error": "In our tests on 74 crystals, 83 quadrupole couplings of various elements lay typically 10% from the measured ones, and within 25% four times in five, though small ones can be far off."}, "notes": ["The gradients are for atoms at rest. Vzz is the tensor's principal value of largest size. A coupling is the size of eQVzz/h, for the isotope's tabulated quadrupole moment Q (Stone, IAEA, INDC(NDS)-0833, 2021). A site's number counts its element's sites in the structure's order.", "Spin–orbit coupling is left out, which can move the gradients at and beside In. In our tests it moved some heavy elements' by next to nothing, and Bi's in Bi₂Se₃ by over half."], "structure": {"cell": {"a": 4.417, "b": 13.491, "c": 8.585}, "sites": [["Mg", "4k", 0, 0, 0.2594], ["Mg", "8n", 0, 0.3303, 0.2678], ["In", "2b", 0.5, 0, 0], ["In", "2c", 0.5, 0, 0.5], ["In", "4i", 0, 0.167, 0], ["Ga", "4j", 0, 0.1675, 0.5]], "relaxed_in": "r²SCAN", "starting_structure": "a calculated one from the Alexandria database"}, "values": {"sites": {"Mg1": {"Vzz_1e21_V_per_m2": -0.15, "asymmetry": 0.09, "isotope": "25Mg", "quadrupole_coupling_size_MHz": 0.701, "highest_NQR_line_MHz": 0.21}, "Mg2": {"Vzz_1e21_V_per_m2": 0.14, "asymmetry": 0.1, "isotope": "25Mg", "quadrupole_coupling_size_MHz": 0.68, "highest_NQR_line_MHz": 0.204}, "In1": {"Vzz_1e21_V_per_m2": -2.6, "asymmetry": 0.71, "isotope": "115In", "quadrupole_coupling_size_MHz": 48.5, "highest_NQR_line_MHz": 7.74}, "In2": {"Vzz_1e21_V_per_m2": -5.39, "asymmetry": 0.11, "isotope": "115In", "quadrupole_coupling_size_MHz": 101, "highest_NQR_line_MHz": 16.7}, "In3": {"Vzz_1e21_V_per_m2": -3.47, "asymmetry": 0.08, "isotope": "115In", "quadrupole_coupling_size_MHz": 64.8, "highest_NQR_line_MHz": 10.8}, "Ga": {"Vzz_1e21_V_per_m2": -3.66, "asymmetry": 0.14, "Vzz_axis": "along c", "isotope": "69Ga", "quadrupole_coupling_size_MHz": 15.1, "highest_NQR_line_MHz": 7.6}}}, "ground_state": {"method": "r²SCAN", "program": "dft", "energy_above_hull_meV_per_atom": 26, "magnetic_order": "none"}, "notes_on_the_results": {"notes": ["By Löwdin's projections, Ga's p orbital along the axis of Vzz holds 1.15 electrons, and the two across it 0.84 each on average. These counts move charge from anions to cations, so they compare only between sites with like neighbours, and to about 0.03 electron. In our tests such counts followed large changes of a gradient, but not always those of about 10%.", "At Mg1, Mg2, In1, In2 and In3, a coarser mesh of k-points may change the gradient by up to a quarter, or by 0.04 × 10²¹ V/m² where it is small."]}, "run_times": {"this_property": ["r²SCAN single point with electric field gradients, 2 runs (12 atoms): 11 s (400 k-points) and 14 s (750 k-points) on 16 vCPUs (AMD EPYC).", "r²SCAN single point (12 atoms, 400 k-points): 12 s on 16 vCPUs (AMD EPYC).", "Together these used 9.9 vCPU-minutes."]}}